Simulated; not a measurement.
{"formula": "LaRu2", "space_group": "Fd-3m", "property": "relaxed structure and ground state", "method": {"name": "SCAN", "program": "VASP 6.6.1", "in_general": "The crystal is relaxed with density functional theory in VASP, a plane-wave PAW code, using SCAN, a meta-GGA functional, with spin. DFT starts from a learned potential's guess (PET-MAD or PET-OMat) where that lies near the starting structure, and from the starting structure too where the guess goes far. A few collinear magnetic orders are tried wherever a moment survives, and the relaxation keeps the starting symmetry unless such an order lowers it. All this is at 0 K, for perfectly ordered crystals, without zero-point energy, spin–orbit coupling, a Hubbard U or long-range dispersion forces. VASP gives the energies, forces and stresses, and our own optimiser moves the atoms and the cell, with the stress corrected for the finite cutoff."}, "caution": "Some of these results are doubtful; see the notes after them.", "structure": {"origin_choice": 2, "cell": {"a": 7.651}, "sites": [["La", "8a", 0.125, 0.125, 0.125], ["Ru", "16d", 0.5, 0.5, 0.5]], "relaxed_in": "SCAN", "starting_structure": "a measured one from the Crystallography Open Database", "before_relaxation": {"space_group": "Fd-3m", "origin_choice": 2, "cell": {"a": 7.71}, "sites": [["La", "8a", 0.125, 0.125, 0.125], ["Ru", "16d", 0.5, 0.5, 0.5]]}}, "values": {"volume_Å3_per_atom": 18.66, "density_g_per_cm3": 10.11, "formation_energy_eV_per_atom": -0.115, "band_gap_eV": 0.0, "magnetic_order": "ferromagnetic", "net_spin_moment_μB_per_formula_unit": 0.32, "largest_atomic_spin_moment_μB": 0.17}, "measured": ["Measured at an unlisted temperature: a = 7.710 Å (Dewees et al., Journal of the Less-Common Metals 86, L9, 1982; COD 1523459). The relaxed volume is 2.3% smaller."], "notes_on_the_results": {"notes": ["Relaxed LaRu₂: space group Fd-3m, 6 atoms in the primitive cell, 18.66 Å³ per atom, 10.11 g/cm³", "Neighbours: La has 12 Ru at 3.17 Å and 4 La at 3.31 Å. Ru has 6 Ru at 2.71 Å and 6 La at 3.17 Å [icosahedron].", "Formation energy: −0.115 eV per atom, from double hcp La (space group P6_3/mmc) and hcp Ru (space group P6_3/mmc).", "Magnetism: undecided, since the lowest states are too close to rank with confidence. One has no moments, and the results here are for another, which is ferromagnetic, with a net moment of 0.32 μB per formula unit (μ₀M = 0.066 T). The moments within atomic spheres, whose radii are about 0.4 of each atom's shortest bond and so grow with it, are Ru 0.17 μB. DFT often gives a metal weak moments that the real one lacks, so these may not be real.", "This is the lowest state found from seven collinear starts. On the structure relaxed from parallel spins, rougher runs with fewer k-points give the states these energies in meV per Ru: parallel (0.1 μB on Ru), 0; no moments, +1.1. With the full k-points, and relaxed only where that promised a gain, the best other state lies 1.4 meV per Ru higher.", "Band gap (SCAN): none, so it is a metal. The density of states at the Fermi level, averaged over about 0.1 eV, is 1.03 per eV per atom. Its spin polarisation is 36%, in favour of the minority spin."]}, "run_times": {"this_calculation": ["VASP, SCAN single point, 10 runs (6 atoms): from 96 s (6×6×6 k-mesh, light settings) to 11 min (6×6×6 k-mesh, spin-polarised, light settings) on 4 vCPUs (AMD EPYC), summing to 46 min.", "The learned potential PET-OMat, finite-difference Hessian to precondition DFT's relaxation, 2 runs (6 atoms): 8 to 10 s each on 4 vCPUs (AMD EPYC).", "VASP, SCAN relaxation, 2 runs (6 atoms, 6×6×6 k-mesh, spin-polarised, 3 steps): 13 min each on 4 vCPUs (AMD EPYC).", "VASP, SCAN single point with band energies (6 atoms, 432 k-points, bands at 45 k-points, spin-polarised): 3.0 min on 16 vCPUs (AMD EPYC).", "Together these used 5.6 vCPU-hours."]}}